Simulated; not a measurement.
{"formula": "CuFeS2", "space_group": "I-42d", "property": "relaxed structure and ground state", "method": {"name": "BLYP", "program": "dft", "in_general": "The crystal is relaxed with density functional theory in a plane-wave PAW code, using BLYP, a GGA functional, with spin. DFT starts from a learned potential's guess (PET-MAD or PET-OMat) where that lies near the starting structure, and from the starting structure too where the guess goes far. A few collinear magnetic orders are tried wherever a moment survives, and the relaxation keeps the starting symmetry unless such an order lowers it. All this is at 0 K, for perfectly ordered crystals, without zero-point energy, spin–orbit coupling, a Hubbard U or long-range dispersion forces.", "caveats": ["The ground state's runs didn't search the filling of the open d or f shell, so a state of lower energy, perhaps with a gap, may have been missed."]}, "structure": {"cell": {"a": 5.372, "c": 10.611}, "sites": [["Cu", "4a", 0, 0, 0], ["Fe", "4b", 0, 0, 0.5], ["S", "8d", 0.2622, 0.25, 0.125]], "relaxed_in": "BLYP", "starting_structure": "a measured one from the Crystallography Open Database", "before_relaxation": {"space_group": "I-42d", "cell": {"a": 5.289, "c": 10.422}, "sites": [["Cu", "4a", 0, 0, 0], ["Fe", "4b", 0, 0, 0.5], ["S", "8d", 0.2574, 0.25, 0.125]]}}, "values": {"volume_Å3_per_atom": 19.14, "density_g_per_cm3": 3.98, "formation_energy_eV_per_atom": -0.457, "band_gap_eV": 0.0, "magnetic_order": "antiferromagnetic", "net_spin_moment_μB_per_formula_unit": 0.0, "largest_atomic_spin_moment_μB": 3.03}, "measured": ["Measured at an unlisted temperature: a = 5.289 Å and c = 10.422 Å (Elliot, Acta Crystallographica B, 2010; COD 2104742). The relaxed volume is 5.0% larger. In the measured cell, the relaxed fractional coordinates put every atom within 0.03 Å of its measured place."], "notes_on_the_results": {"notes": ["Relaxed CuFeS₂: space group I-42d, 8 atoms in the primitive cell, 19.14 Å³ per atom, 3.98 g/cm³", "Neighbours: Cu has 4 S at 2.36 Å [CuS₄ tetrahedron]. Fe has 4 S at 2.28 Å [FeS₄ tetrahedron]. S has 2 Fe at 2.28 Å and 2 Cu at 2.36 Å. The shortest Cu–Cu distance is 3.78 Å, Cu–Fe 3.78 Å and Fe–Fe 3.78 Å.", "Formation energy: −0.457 eV per atom, from fcc Cu (space group Fm-3m), ferromagnetic bcc Fe (space group Im-3m) and orthorhombic S₈ (space group Fddd).", "Magnetism: antiferromagnetic, with no net moment. Spins are opposed in all of the Fe–Fe pairs at 3.78 Å and in none at 5.37 Å. The spins form alternating (001) layers, 2.7 Å apart. The moments within atomic spheres, whose radii are about 0.4 of each atom's shortest bond and so grow with it, are Fe ±3.03 μB.", "This is the lowest state found from 23 collinear starts. On one structure close to the final one, rougher runs with fewer k-points give the states these energies in meV per Fe, by the share of Fe–Fe pairs that are opposed: this order (all at 3.78 Å and none at 5.37 Å), −399; 3/4 at 3.78 Å and half at 5.37 Å, −327; half at 3.78 Å and all at 5.37 Å, −210; half at 3.78 Å and none at 5.37 Å, −202; parallel, 0. With each relaxed and with the full k-points, this state lies 388 meV per Fe below parallel spins. The list leaves out further states, from −103 up.", "Band gap (BLYP): none, or under 0.05 eV, as the valence and conduction bands touch or nearly do. They are at most 0.04 eV apart, and the search goes no further. The density of states at the Fermi level, averaged over about 0.1 eV, is 0.10 per eV per atom."]}, "run_times": {"this_calculation": ["BLYP single point, 22 runs: from 6 s (8 atoms, 75 k-points, spin-polarised) to 2.7 min (8 atoms, 600 k-points, spin-polarised) on 4 vCPUs, summing to 16 min.", "BLYP single point, 9 runs (spin-polarised, light settings): from 19 s (16 atoms, 128 k-points) to 1.7 min (32 atoms, 108 k-points) on 16 vCPUs, summing to 6.3 min.", "BLYP relaxation (8 atoms, 245 k-points, spin-polarised, 7 steps): 82 s on 4 vCPUs (AMD EPYC).", "BLYP relaxation, 4 runs (spin-polarised): from 42 s (8 atoms, 245 k-points, 6 steps) to 7.2 min (16 atoms, 120 k-points, 6 steps) on 16 vCPUs, summing to 10 min.", "BLYP single point with band energies, 2 runs (8 atoms, 600 k-points, spin-polarised): 43 s (bands at 231 k-points) and 61 s (bands at 756 k-points) on 16 vCPUs.", "BLYP single point with band energies (8 atoms, 600 k-points, bands at 31 k-points, spin-polarised): 55 s on 4 vCPUs (AMD EPYC).", "Together these used 6.1 vCPU-hours."]}}